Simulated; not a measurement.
{"formula": "PbSnTe2", "space_group": "P4/mmm", "property": "phonon spectrum", "method": {"name": "harmonic phonons by finite displacements in r²SCAN+rVV10", "program": "Our DFT code for the forces and phonopy 4.13 for the dynamical matrices, with our own scripts for the force constants, their interpolation and the sums", "known_error": "In our tests of r²SCAN, 11 of 136 crystals with a measured structure had an imaginary mode, and in 7 crystals whose lowest mode was at 20i to 73i cm⁻¹, VASP's lay within 9 cm⁻¹ of it. Those tests had phonopy's usual interpolation, and not this one, which hasn't been tested against measurement. It's least sure for the softest sound waves, which it can make too stiff or too soft, above all in layers, chains or molecules."}, "notes": ["The force constants are from frozen waves at 7 distinct wavevectors, on a superlattice that is at least 12 Å across.", "The band gap in r²SCAN+rVV10 is too small for Born charges, so the LO–TO splitting is left out near Γ, and the top of each band of modes may be too low. So may the highest frequency, and any gap between the bands may be too wide or not be real.", "The zone's boundary is listed only where a wave doubles the cell.", "A negative frequency is an imaginary one.", "The vibrations are calculated without spin–orbit coupling, which can shift them with such heavy atoms.", "The remaining notes are on the crystal's structure and ground state.", "Without spin–orbit coupling, the gap in r²SCAN+rVV10 of a compound of Pb, Bi or Po can be far wider than the real one, as it is in PbTe and Bi₂Te₃.", "With spin–orbit coupling a gap in r²SCAN+rVV10 is usually too narrow, so it needn't be nearer the real one than the gap without."], "caution": "Some of these results are doubtful; see the notes after them.", "structure": {"cell": {"a": 4.537, "c": 6.414}, "sites": [["Pb", "1a", 0, 0, 0], ["Sn", "1d", 0.5, 0.5, 0.5], ["Te", "1b", 0, 0, 0.5], ["Te", "1c", 0.5, 0.5, 0]], "relaxed_in": "r²SCAN+rVV10", "starting_structure": "an ordered model of a disordered alloy, made by putting other elements into a structure from the Materials Project or the Crystallography Open Database and relaxing it with the learned potential PET-OMat"}, "values": {"has_imaginary_modes": true, "most_imaginary_frequency_cm-1": -41, "most_imaginary_at": "Γ", "highest_frequency_cm-1": 119, "optical_frequencies_at_gamma_cm-1": [-41, -40, -40, 31, 31, 41, 74, 74, 83], "frequencies_at_zone_boundary_cm-1": {"M": [-16, 10, 10, 27, 33, 33, 44, 56, 56, 84, 86, 86], "Z": [16, 16, 24, 24, 35, 35, 74, 75, 75, 87, 93, 114], "A": [34, 34, 35, 35, 58, 58, 70, 84, 87, 87, 90, 109], "X": [34, 38, 45, 57, 64, 85, 86, 90, 98, 102, 104, 115], "R": [60, 62, 64, 68, 92, 93, 100, 106, 106, 107, 113, 117]}, "dispersion_cm-1": {"(ζ, 0, 0)": {"ζ = 0": [-41, -40, -40, 0, 0, 0, 31, 31, 41, 73, 73, 83], "ζ = 1/8*": [-17, 6, 15, 22, 27, 33, 39, 40, 46, 79, 80, 85], "ζ = 1/4*": [23, 38, 42, 46, 51, 60, 63, 70, 74, 89, 90, 95], "ζ = 3/8*": [31, 40, 49, 54, 59, 78, 83, 88, 91, 96, 100, 109], "ζ = 1/2": [34, 38, 45, 57, 64, 85, 86, 90, 98, 102, 104, 115]}, "(ζ, ζ, 0)": {"ζ = 0": [-41, -40, -40, 0, 0, 0, 31, 31, 41, 73, 73, 83], "ζ = 1/8*": [-19, 13, 18, 37, 37, 42, 51, 56, 62, 77, 88, 90], "ζ = 1/4*": [19, 24, 27, 34, 47, 69, 71, 82, 82, 93, 96, 108], "ζ = 3/8*": [23, 25, 29, 35, 54, 54, 55, 62, 79, 86, 91, 98], "ζ = 1/2": [-16, 10, 10, 27, 33, 33, 44, 56, 56, 84, 86, 86]}, "(0, 0, ζ)": {"ζ = 0": [-41, -40, -40, 0, 0, 0, 31, 31, 41, 73, 73, 83], "ζ = 1/8*": [-36, -36, 5, 8, 8, 27, 31, 31, 51, 74, 74, 88], "ζ = 1/4*": [-23, -23, 16, 16, 33, 33, 51, 63, 69, 74, 74, 98], "ζ = 3/8*": [7, 7, 22, 22, 34, 34, 68, 75, 75, 82, 86, 109], "ζ = 1/2": [16, 16, 24, 24, 35, 35, 74, 75, 75, 87, 93, 114]}}, "density_of_states": {"bin_width_cm-1": 10, "percent_of_modes": [0, 1, 4, 9, 11, 15, 8, 8, 15, 15, 9, 4], "percent_imaginary": 0.5}, "mean_frequency_cm-1": null, "zero_point_energy_meV_per_atom": null, "vibrational_entropy_J_per_K_mol_atoms": null, "isochoric_heat_capacity_J_per_K_mol_atoms": null}, "measured": ["Measured on Pb0.5Sn0.5Te (alloy, cubic rocksalt, Fm-3m): highest zone-centre phonon 41.13 cm⁻¹ (300 K, inelastic neutron scattering)."], "ground_state": {"method": "r²SCAN+rVV10", "program": "our DFT code", "energy_above_hull_meV_per_atom": 8, "magnetic_order": "none"}, "notes_on_the_results": {"notes": ["For the interpolation, each force constant is shared among its pair's periodic images, with weights that fall as the seventh power of their distance, and the shares are then adjusted to meet Born and Huang's conditions of rotational invariance and zero stress. That leaves the modes at the superlattice's own wavevectors as they were calculated.", "With so small a gap the electrons are smeared by 0.15 eV, as a metal's are, which can put some of them across it.", "There are imaginary modes at 2 of the 7 wavevectors that were calculated. The lowest calculated mode is 41i cm⁻¹ at Γ. It has 49% of its kinetic energy on Te and 48% on Sn, and moves the atoms mostly along c. So the crystal would distort at 0 K, unless zero-point motion prevents it. Heat can make such a structure stable, which harmonic phonons can't show.", "The sums over the modes don't count as values, since they need every mode to be real. With every imaginary mode, which is 0.5% of all, taken as a real one of the same size, the sums over the zone give a mean frequency of 71 cm⁻¹, a zero-point energy of 13.1 meV per atom, and at 298 K an entropy of 54.0 and a heat capacity of 24.7 J/(K·mol of atoms).", "The dispersion's lines are in the reciprocal axes of the conventional cell, and run from Γ up to the wave that doubles the primitive cell. A point with * is interpolated, which is least sure for the lowest branches, and can make a real mode imaginary, or an imaginary one real. Without the LO–TO splitting, its longitudinal modes may be too low at ζ = 0, and any interpolated point is less sure."]}, "run_times": {"this_property": ["Our DFT code, r²SCAN+rVV10 single point (4 atoms, 1,200 k-points): 18 s on 4 vCPUs (AMD EPYC).", "Our DFT code, r²SCAN+rVV10 single point, 22 runs: from 15 s (8 atoms, 600 k-points) to 95 s (16 atoms, 300 k-points) on 16 vCPUs (AMD EPYC), summing to 13 min.", "phonopy, phonon spectrum and thermal properties from given force constants (4 atoms): 1 s on 4 vCPUs (AMD EPYC).", "phonopy, phonon spectrum and thermal properties from given force constants (4 atoms): 1 s on 1 vCPU (Intel Xeon).", "phonopy, phonon density of states from given force constants (4 atoms): 1 s on 1 vCPU (Intel Xeon).", "phonopy, phonon dispersion from given force constants (4 atoms): 1 s on 1 vCPU (Intel Xeon).", "Together these used 3.4 vCPU-hours."]}}